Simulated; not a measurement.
{"material": "amorphous Sb₃₄Se₃₇S₂₉", "nominal_atomic_percent": {"S": 29.0, "Sb": 34.0, "Se": 37.0}, "how_its_cells_were_made": "A learned potential (a NEP) cooled 6 melts of about 100 atoms (starting temperature 1200 K) at 0.7 to 2.1 K/ps, under 0.3 GPa, and another, PET-MAD, annealed them. VASP, in r²SCAN+rVV10 without spin, then relaxed each glass's atoms and volume at 0 K. The melts were cooled under a load, which was chosen to bring six trial glasses near their measured densities. So fast a quench leaves more disorder than a real glass has, and the composition may really crystallise or unmix.", "cell": "Number 5 of 6. One cell's values scatter about the glass's.", "atoms_in_the_cell": {"S": 29, "Sb": 34, "Se": 37}, "structure": {"method": "A learned potential's quench, last relaxed in r²SCAN+rVV10 by our DFT code.", "cubic_cell_side_angstrom": 14.158, "positions_angstrom": {"S": [[11.28, 0.56, 3.88], [2.0, 10.49, 6.88], [1.77, 7.11, 13.07], [1.29, 11.19, 1.7], [12.9, 11.55, 4.18], [3.59, 10.37, 13.16], [7.02, 3.83, 4.98], [3.82, 11.61, 9.7], [3.12, 5.2, 6.6], [6.06, 4.09, 8.67], [11.2, 1.33, 14.1], [13.42, 5.43, 7.24], [0.8, 0.28, 3.48], [8.48, 13.92, 1.48], [7.96, 4.04, 13.15], [0.71, 6.1, 4.28], [9.41, 11.27, 3.57], [6.48, 7.17, 6.1], [9.7, 6.07, 10.55], [7.84, 12.44, 9.07], [10.56, 11.97, 7.06], [11.39, 5.19, 13.46], [4.77, 5.35, 11.51], [6.63, 9.39, 3.38], [10.81, 8.83, 12.8], [5.85, 10.47, 6.88], [9.51, 7.23, 1.77], [9.21, 4.01, 7.93], [3.4, 0.13, 12.06]], "Sb": [[13.81, 0.49, 5.63], [9.2, 6.35, 12.99], [5.09, 9.58, 1.01], [1.7, 9.29, 0.02], [2.63, 13.85, 9.72], [11.31, 7.43, 7.98], [13.0, 8.07, 11.89], [1.85, 2.76, 13.73], [7.02, 12.39, 11.6], [1.65, 10.37, 9.39], [5.1, 1.8, 11.38], [3.71, 0.21, 1.92], [13.34, 1.86, 2.51], [5.0, 8.92, 5.16], [9.34, 3.22, 5.56], [5.47, 2.39, 7.04], [1.27, 6.83, 6.63], [12.79, 10.96, 6.6], [3.83, 5.2, 9.18], [10.53, 13.05, 2.4], [7.74, 7.09, 9.4], [12.9, 0.14, 12.77], [3.94, 12.01, 6.97], [7.31, 6.14, 4.08], [11.03, 5.56, 2.6], [10.07, 11.14, 9.37], [3.41, 5.95, 0.77], [0.29, 9.76, 3.41], [2.2, 4.15, 4.17], [10.89, 9.34, 1.09], [10.86, 3.04, 12.31], [7.34, 11.88, 2.24], [8.61, 0.72, 9.1], [4.57, 7.82, 11.58]], "Se": [[13.68, 5.22, 9.47], [0.01, 10.33, 12.48], [12.15, 12.15, 0.74], [0.27, 12.53, 9.78], [12.67, 9.16, 9.47], [5.6, 1.02, 3.6], [1.04, 2.71, 8.02], [0.84, 4.11, 1.62], [11.06, 3.06, 8.78], [7.11, 8.73, 11.27], [1.42, 6.6, 9.67], [12.12, 8.59, 5.8], [9.46, 12.13, 12.43], [4.37, 5.32, 3.29], [2.07, 1.08, 6.63], [0.86, 0.5, 0.32], [2.79, 8.05, 2.17], [7.59, 10.29, 0.14], [9.02, 8.88, 7.9], [10.61, 13.53, 10.85], [13.2, 2.94, 5.0], [7.57, 3.97, 1.17], [5.7, 7.17, 0.07], [7.67, 1.01, 6.53], [7.3, 0.72, 12.25], [4.36, 7.73, 8.8], [13.26, 2.41, 11.44], [2.41, 2.93, 9.86], [13.15, 8.18, 1.66], [5.92, 13.04, 4.53], [5.39, 0.53, 9.05], [4.28, 2.37, 0.51], [9.88, 5.9, 5.02], [5.29, 12.74, 0.69], [3.85, 11.96, 4.14], [11.01, 0.84, 7.91], [9.59, 3.35, 2.17]]}}, "density": {"method": "The volume that VASP's r²SCAN+rVV10 gave after the learned potential's quench.", "known_error": "It was about 4% under the measured density in 32 chalcogenide glasses and films.", "g_per_cm3": 4.68}, "thermal_conductivity": {"method": "Calculated by the harmonic theory of Allen and Feldman, in r²SCAN+rVV10 without spin, by our plane-wave PAW DFT code. That relaxed the cell's atoms again at its volume, to 0.003 eV/Å, and found its force constants by perturbation theory, at 300 eV and Γ. They were interpolated to 4×4×4 wavevectors. The long-ranged forces of the Born charges are left out in this cell, where the filled and empty levels at that k-point, which may be a defect's, lie within 0.5 eV, and the levels there are smeared by 0.05 eV. A mode's diffusivity sums its couplings to the others by the heat flux, and we gave that sum's delta function a Gaussian's standard deviation of 0.41 meV, which is four spacings of the lower half of the modes. The modes have Bose–Einstein statistics, and the structure is frozen at every temperature. Anharmonicity, the long free paths of sound waves, any electrons' heat and a film's interfaces are left out.", "known_error": "It usually reads low, and it failed its check on changes. For about 35 chalcogenide glasses and films at room temperature, it gave a median of about 0.75 of the measured value, and 0.6 to 1.15 for eight in ten. Most bulk selenides read about 0.7, as did Ge₂Sb₂Te₅, the best-measured film, while one laboratory's films and two Te-rich glasses mostly read high. It followed the changes among bulk Ge–Ga–Se glasses, but among like tellurides it did worse than assuming none. Other temperatures are unchecked, and many such glasses soften or crystallise below 600 K.", "at_300_k_w_per_m_k": 0.17, "along_x_y_and_z_at_300_k_w_per_m_k": [0.165, 0.161, 0.183], "by_temperature_w_per_m_k": {"100 K": 0.151, "150 K": 0.162, "200 K": 0.166, "250 K": 0.168, "300 K": 0.17, "400 K": 0.171, "500 K": 0.172, "600 K": 0.172}}, "notes_on_the_results": {"remarks": ["1 of the 6 melts showed Bragg peaks at first, and ended amorphous only when cooled again, faster."]}, "run_times": ["r²SCAN+rVV10 relaxation, perturbation theory and Allen–Feldman sums in our DFT code (100 atoms): 712 s on 16 vCPUs (AMD EPYC)."]}